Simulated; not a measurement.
{"formula": "BiFeO3", "space_group": "R-3c", "property": "electric field gradients and quadrupole couplings", "method": {"name": "r²SCAN+U (U = 2.5 eV on Fe)", "program": "dft", "known_error": "In our tests on 74 crystals, none a known magnet or with a U, 83 quadrupole couplings lay typically 10% from the measured ones, but small ones can be far off, and in four salts with nearly degenerate d orbitals Fe's Mössbauer splittings were mostly 1.6 to 3 times too large."}, "notes": ["The gradients are for atoms at rest. Vzz is the tensor's principal value of largest size. A coupling is the size of eQVzz/h, for the isotope's tabulated quadrupole moment Q (Stone, IAEA, INDC(NDS)-0833, 2021, and for Bi arXiv:2503.19488). The gradients are calculated with harder PAW data than usual, which can change the gradients at elements other than Bi by about a tenth.", "Spin–orbit coupling is left out, which can move the gradients at and beside Bi. In our tests it moved some heavy elements' by next to nothing, and Bi's in Bi₂Se₃ by over half.", "The gradients are those of the magnetic state, whose order, uneven filling of the orbitals or slight distortion can give a site a gradient or an asymmetry that the structure's symmetry forbids. Where it makes a site's atoms differ, the largest is given. An NQR line leaves out the hyperfine field of that order, which would split it.", "The remaining notes are on the crystal's structure and ground state.", "In our tests on oxides, the gap in r²SCAN with a U missed measured ones by 0.5 eV on average, and was about as often too wide as too narrow.", "With spin–orbit coupling a gap in r²SCAN+U is usually too narrow, so it needn't be nearer the real one than the gap without.", "r²SCAN+U can choose the wrong magnetic order, or give one to a crystal that really has none."], "values": {"sites": {"Bi": {"Vzz_1e21_V_per_m2": 39.3, "asymmetry": 0.0, "Vzz_axis": "along c", "isotope": "209Bi", "quadrupole_coupling_size_MHz": 401, "highest_NQR_line_MHz": 66.9}, "Fe": {"Vzz_1e21_V_per_m2": 1.77, "asymmetry": 0.0}, "O": {"Vzz_1e21_V_per_m2": 1.74, "asymmetry": 0.46, "isotope": "17O", "quadrupole_coupling_size_MHz": 1.08, "highest_NQR_line_MHz": 0.312}}}, "structure": {"cell": {"a": 5.582, "c": 13.308}, "sites": [["Bi", "6a", 0, 0, 0.25], ["Fe", "6b", 0, 0, 0], ["O", "18e", 0.4163, 0, 0.25]], "relaxed_in": "r²SCAN+U (U = 2.5 eV on Fe)", "starting_structure": "a calculated one from the Open Quantum Materials Database"}, "ground_state": {"method": "r²SCAN+U", "program": "dft", "energy_above_hull_meV_per_atom": 65, "magnetic_order": "antiferromagnetic"}, "notes_on_the_results": {"notes": ["By Löwdin's projections, Bi's p orbital along the axis of Vzz holds 0.51 electrons, and the two across it 0.55 each on average. These counts move charge from anions to cations, so they compare only between sites with like neighbours, and to about 0.03 electron. In our tests an imbalance of under 0.2 electron followed the gradient poorly.", "The remaining notes are on the crystal's structure and ground state.", "Another structure of this formula, a measured one (COD 2102909) in space group R3c, lies 62 meV per atom below the crystal."]}, "run_times": {"this_property": ["r²SCAN+U single point with electric field gradients (10 atoms, 7×7×7 k-mesh, spin-polarised, 800 eV cutoff): 46 s on 4 vCPUs (AMD EPYC).", "r²SCAN+U single point (10 atoms, 7×7×7 k-mesh, spin-polarised): 36 s on 4 vCPUs (Intel Xeon).", "Together these used 5.5 vCPU-minutes."]}}